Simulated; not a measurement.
{"material": "Zn₀.₃₁₂₅Cd₀.₆₈₇₅S₀.₂₅Se₀.₅₆₂₅Te₀.₁₈₇₅/GaP₀.₁₂₅Sb₀.₈₇₅ on In₀.₉₃₇₅Al₀.₀₆₂₅As(110)", "family": "junctions between semiconductors of different families", "design": {"substrate": "In0.9375Al0.0625As", "face": "110", "first": "Zn0.3125Cd0.6875S0.25Se0.5625Te0.1875", "second": "GaP0.125Sb0.875"}, "junction": "Zn₀.₃₁₂₅Cd₀.₆₈₇₅S₀.₂₅Se₀.₅₆₂₅Te₀.₁₈₇₅/GaP₀.₁₂₅Sb₀.₈₇₅ on In₀.₉₃₇₅Al₀.₀₆₂₅As(110)", "substrate": "In0.9375Al0.0625As", "face": "110", "method": "VASP. Each layer is strained to the substrate's lattice and relaxed in r²SCAN+rVV10. Its band edges are HSE06's, plus the shift that spin–orbit coupling gives the valence edge in r²SCAN. A superlattice of the two, relaxed in r²SCAN, lines them up. An alloy's conduction edge is the centre of its lowest unfolded valley. Its valence edge comes from the centre of its cell's three top levels, split again by the standard three-band formula, with its parents' calculated splitting under this strain and the cell's own strength of spin–orbit coupling.", "check_against_measurements": {"summary": "Against 14 measured junctions between families, the barrier for holes missed by 0.38 eV on average and by up to 0.75. Ten have germanium or its tin alloy as one side, six of them from one laboratory, and all ten steps came out too large in size. Only two join a III–V to a II–VI, and both came out about 0.2 eV too small. The other two, with silicon and copper chloride, came out 0.6 eV too small, and silicon-rich layers were left out of these rules after that was seen. Ten were measured on (001), where the offset depends on the interface's make-up, and all were calculated on (110). Barriers for electrons missed by 0.34 on average, their changes were no better than predicting none, and the gaps weren't scored.", "properties": {"barrier for holes": {"bar": "missed, with values 0.38 eV off on average against a bar of 0.34, though its error in a change is 0.17 where predicting no change has 0.49", "least_change_taken_as_resolved": "0.65 eV"}}, "failed": {"barrier for electrons": "an error in a change of 0.34 eV, against a bar of 0.17 and 0.33 for predicting no change"}}, "limits": "The atoms are at rest and the interfaces abrupt. Each layer is taken as coherent and uniform, whether or not it could be grown so. This method's gaps are mostly too small, by up to about 0.3 eV in cubic III–V compounds, 0.5 in cubic II–VI ones and 0.9 in ZnO, so it can close a narrow gap that is really open. Real interfaces between families mix and dope each other, which is left out. Against the centre of the top levels in cells of 256 atoms, in r²SCAN without spin–orbit coupling, an alloy's valence edge was mostly within 0.04 eV, but up to 0.12 too low in alloys of very unlike anions, whose highest, partly localised level lay up to 0.18 above it. The small cell also mixes the valleys, so the conduction edge can lie 0.3 eV above the cell's lowest level, and is then uncertain by about 0.1.", "definition": "A barrier is the step in energy that a carrier meets in passing from the first layer into the second, as the mean of the superlattice's two interfaces. For electrons it is the second layer's conduction edge less the first's, and for holes the first layer's valence edge less the second's.", "barriers_eV": {"HSE06": {"electrons": 0.483, "holes": -1.169}, "HSE06 with spin–orbit coupling": {"electrons": 0.483, "holes": -1.25}}, "alignment_as_calculated": "of type II, with electrons in the first layer and holes in the second, whose edges lie 0.08 eV apart (within the method's error of touching), though its smaller barrier is near enough to zero for the method's error to change the type", "first_layer": {"material": "Zn0.3125Cd0.6875S0.25Se0.5625Te0.1875", "cell": "one special quasirandom structure of 32 atoms", "unstrained_a_by_Vegards_law_A": 5.983, "mean_strain_in_plane_percent": 1.29, "strain_along_growth_axis_percent": -1.15, "mean_tensile_stress_in_plane_GPa": 1.3, "mean_bond_lengths_A": {"Cd–S": 2.572, "Cd–Se": 2.655, "Cd–Te": 2.786, "Zn–S": 2.401, "Zn–Se": 2.501, "Zn–Te": 2.627}, "band_gap_eV": {"HSE06": 1.442, "HSE06 with spin–orbit coupling": 1.33}, "HSE06_valleys_above_conduction_edge_eV": {"Γ": [0.0], "L": [1.56, 1.56, 1.7, 1.71], "X": [2.17, 2.17, 2.05], "Δ": [2.27, 2.28, 2.19]}, "splitting_of_top_two_valence_bands_from_its_parents_under_this_strain_eV": 0.086, "small_cells_own_highest_level_above_the_valence_edge_eV": 0.095, "structure_before_relaxing": {"cell_A": [[8.57, 0.0, 0.0], [0.0, 12.12, 0.0], [0.0, 0.0, 8.397]], "symbols": ["Cd", "S", "Zn", "S", "Cd", "Se", "Cd", "Te", "Cd", "S", "Cd", "Se", "Cd", "Se", "Cd", "Te", "Cd", "Se", "Zn", "Se", "Zn", "Se", "Zn", "Te", "Zn", "S", "Cd", "Se", "Cd", "Se", "Cd", "Se"], "positions_A": [[0.0, 0.0, 1.05], [0.0, 1.515, 3.149], [2.143, 3.03, 3.149], [2.143, 4.545, 1.05], [0.0, 0.0, 5.248], [0.0, 1.515, 7.347], [2.143, 3.03, 7.347], [2.143, 4.545, 5.248], [0.0, 6.06, 1.05], [0.0, 7.575, 3.149], [2.143, 9.09, 3.149], [2.143, 10.605, 1.05], [0.0, 6.06, 5.248], [0.0, 7.575, 7.347], [2.143, 9.09, 7.347], [2.143, 10.605, 5.248], [4.285, 0.0, 1.05], [4.285, 1.515, 3.149], [6.428, 3.03, 3.149], [6.428, 4.545, 1.05], [4.285, 0.0, 5.248], [4.285, 1.515, 7.347], [6.428, 3.03, 7.347], [6.428, 4.545, 5.248], [4.285, 6.06, 1.05], [4.285, 7.575, 3.149], [6.428, 9.09, 3.149], [6.428, 10.605, 1.05], [4.285, 6.06, 5.248], [4.285, 7.575, 7.347], [6.428, 9.09, 7.347], [6.428, 10.605, 5.248]]}, "structure_after_relaxing": {"cell_A": [[8.57, 0.0, 0.0], [0.0, 12.12, 0.0], [0.0, 0.0, 8.364]], "symbols": ["Cd", "S", "Zn", "S", "Cd", "Se", "Cd", "Te", "Cd", "S", "Cd", "Se", "Cd", "Se", "Cd", "Te", "Cd", "Se", "Zn", "Se", "Zn", "Se", "Zn", "Te", "Zn", "S", "Cd", "Se", "Cd", "Se", "Cd", "Se"], "positions_A": [[-0.01, 0.074, 1.124], [0.021, 1.764, 3.045], [2.131, 2.982, 2.999], [2.269, 4.526, 1.194], [-0.096, 0.223, 5.123], [-0.11, 1.653, 7.375], [2.199, 3.004, 7.486], [2.123, 4.477, 5.133], [0.027, 5.875, 1.119], [-0.027, 7.58, 3.053], [2.172, 8.9, 3.055], [2.129, 10.656, 1.083], [-0.039, 6.201, 5.172], [-0.033, 7.57, 7.408], [2.176, 9.022, 7.391], [2.23, 10.737, 5.184], [4.298, 0.022, 1.088], [4.306, 1.64, 3.179], [6.488, 2.927, 3.018], [6.309, 4.442, 1.069], [4.384, 0.151, 5.172], [4.403, 1.51, 7.257], [6.378, 2.981, 7.433], [6.438, 4.381, 5.208], [4.247, 5.906, 1.162], [4.299, 7.453, 2.961], [6.382, 8.969, 3.11], [6.444, 10.635, 1.084], [4.312, 6.161, 5.166], [4.297, 7.425, 7.507], [6.37, 9.117, 7.306], [6.326, 10.715, 5.158]]}}, "second_layer": {"material": "GaP0.125Sb0.875", "cell": "one special quasirandom structure of 32 atoms", "unstrained_a_by_Vegards_law_A": 6.025, "mean_strain_in_plane_percent": 0.58, "strain_along_growth_axis_percent": -0.29, "mean_tensile_stress_in_plane_GPa": 0.8, "mean_bond_lengths_A": {"Ga–P": 2.439, "Ga–Sb": 2.644}, "band_gap_eV": {"HSE06": 0.756, "HSE06 with spin–orbit coupling": 0.563}, "HSE06_valleys_above_conduction_edge_eV": {"Γ": [0.0], "L": [0.18, 0.21, 0.29, 0.26], "Δ": [0.59, 0.58, 0.58], "X": [0.63, 0.66, 0.62]}, "splitting_of_top_two_valence_bands_from_its_parents_under_this_strain_eV": 0.044, "small_cells_own_highest_level_above_the_valence_edge_eV": 0.013, "structure_before_relaxing": {"cell_A": [[8.57, 0.0, 0.0], [0.0, 12.12, 0.0], [0.0, 0.0, 8.491]], "symbols": ["Ga", "P", "Ga", "Sb", "Ga", "Sb", "Ga", "P", "Ga", "Sb", "Ga", "Sb", "Ga", "Sb", "Ga", "Sb", "Ga", "Sb", "Ga", "Sb", "Ga", "Sb", "Ga", "Sb", "Ga", "Sb", "Ga", "Sb", "Ga", "Sb", "Ga", "Sb"], "positions_A": [[0.0, 0.0, 1.061], [0.0, 1.515, 3.184], [2.143, 3.03, 3.184], [2.143, 4.545, 1.061], [0.0, 0.0, 5.307], [0.0, 1.515, 7.43], [2.143, 3.03, 7.43], [2.143, 4.545, 5.307], [0.0, 6.06, 1.061], [0.0, 7.575, 3.184], [2.143, 9.09, 3.184], [2.143, 10.605, 1.061], [0.0, 6.06, 5.307], [0.0, 7.575, 7.43], [2.143, 9.09, 7.43], [2.143, 10.605, 5.307], [4.285, 0.0, 1.061], [4.285, 1.515, 3.184], [6.428, 3.03, 3.184], [6.428, 4.545, 1.061], [4.285, 0.0, 5.307], [4.285, 1.515, 7.43], [6.428, 3.03, 7.43], [6.428, 4.545, 5.307], [4.285, 6.06, 1.061], [4.285, 7.575, 3.184], [6.428, 9.09, 3.184], [6.428, 10.605, 1.061], [4.285, 6.06, 5.307], [4.285, 7.575, 7.43], [6.428, 9.09, 7.43], [6.428, 10.605, 5.307]]}, "structure_after_relaxing": {"cell_A": [[8.57, 0.0, 0.0], [0.0, 12.12, 0.0], [0.0, 0.0, 8.496]], "symbols": ["Ga", "P", "Ga", "Sb", "Ga", "Sb", "Ga", "P", "Ga", "Sb", "Ga", "Sb", "Ga", "Sb", "Ga", "Sb", "Ga", "Sb", "Ga", "Sb", "Ga", "Sb", "Ga", "Sb", "Ga", "Sb", "Ga", "Sb", "Ga", "Sb", "Ga", "Sb"], "positions_A": [[0.027, 0.158, 1.219], [0.03, 1.564, 3.22], [2.012, 3.026, 3.314], [2.116, 4.508, 1.074], [0.004, 0.124, 5.166], [0.021, 1.552, 7.415], [2.126, 3.144, 7.281], [2.108, 4.499, 5.278], [0.004, 6.057, 1.062], [0.024, 7.54, 3.213], [2.143, 9.086, 3.184], [2.118, 10.654, 1.089], [0.146, 5.928, 5.306], [0.026, 7.538, 7.404], [2.117, 9.123, 7.436], [2.117, 10.648, 5.285], [4.268, 0.036, 1.07], [4.274, 1.561, 3.213], [6.582, 2.91, 3.203], [6.455, 4.506, 1.092], [4.287, -0.003, 5.306], [4.254, 1.561, 7.409], [6.43, 3.026, 7.429], [6.446, 4.518, 5.287], [4.28, 6.014, 1.082], [4.257, 7.535, 3.211], [6.424, 9.051, 3.211], [6.455, 10.647, 1.088], [4.125, 5.897, 5.284], [4.257, 7.538, 7.408], [6.452, 9.084, 7.41], [6.457, 10.649, 5.286]]}}, "superlattice_before_relaxing": {"cell_A": [[8.57, 0.0, 0.0], [0.0, 12.12, 0.0], [0.0, 0.0, 33.72]], "symbols": ["Cd", "S", "Zn", "S", "Cd", "Se", "Cd", "Te", "Cd", "S", "Cd", "Se", "Cd", "Se", "Cd", "Te", "Cd", "Se", "Zn", "Se", "Zn", "Se", "Zn", "Te", "Zn", "S", "Cd", "Se", "Cd", "Se", "Cd", "Se", "Cd", "S", "Zn", "S", "Cd", "Se", "Cd", "Te", "Cd", "S", "Cd", "Se", "Cd", "Se", "Cd", "Te", "Cd", "Se", "Zn", "Se", "Zn", "Se", "Zn", "Te", "Zn", "S", "Cd", "Se", "Cd", "Se", "Cd", "Se", "Ga", "P", "Ga", "Sb", "Ga", "Sb", "Ga", "P", "Ga", "Sb", "Ga", "Sb", "Ga", "Sb", "Ga", "Sb", "Ga", "Sb", "Ga", "Sb", "Ga", "Sb", "Ga", "Sb", "Ga", "Sb", "Ga", "Sb", "Ga", "Sb", "Ga", "Sb", "Ga", "P", "Ga", "Sb", "Ga", "Sb", "Ga", "P", "Ga", "Sb", "Ga", "Sb", "Ga", "Sb", "Ga", "Sb", "Ga", "Sb", "Ga", "Sb", "Ga", "Sb", "Ga", "Sb", "Ga", "Sb", "Ga", "Sb", "Ga", "Sb", "Ga", "Sb"], "positions_A": [[8.56, 0.074, 1.124], [0.021, 1.764, 3.045], [2.131, 2.982, 2.999], [2.269, 4.526, 1.194], [8.474, 0.223, 5.123], [8.46, 1.653, 7.375], [2.199, 3.004, 7.486], [2.123, 4.477, 5.133], [0.027, 5.875, 1.119], [8.543, 7.58, 3.053], [2.172, 8.9, 3.055], [2.129, 10.656, 1.083], [8.531, 6.201, 5.172], [8.537, 7.57, 7.408], [2.176, 9.022, 7.391], [2.23, 10.737, 5.184], [4.298, 0.022, 1.088], [4.306, 1.64, 3.179], [6.488, 2.927, 3.018], [6.309, 4.442, 1.069], [4.384, 0.151, 5.172], [4.403, 1.51, 7.257], [6.378, 2.981, 7.433], [6.438, 4.381, 5.208], [4.247, 5.906, 1.162], [4.299, 7.453, 2.961], [6.382, 8.969, 3.11], [6.444, 10.635, 1.084], [4.312, 6.161, 5.166], [4.297, 7.425, 7.507], [6.37, 9.117, 7.306], [6.326, 10.715, 5.158], [8.56, 0.074, 9.488], [0.021, 1.764, 11.409], [2.131, 2.982, 11.363], [2.269, 4.526, 9.558], [8.474, 0.223, 13.487], [8.46, 1.653, 15.739], [2.199, 3.004, 15.85], [2.123, 4.477, 13.497], [0.027, 5.875, 9.483], [8.543, 7.58, 11.417], [2.172, 8.9, 11.418], [2.129, 10.656, 9.447], [8.531, 6.201, 13.536], [8.537, 7.57, 15.772], [2.176, 9.022, 15.755], [2.23, 10.737, 13.548], [4.298, 0.022, 9.452], [4.306, 1.64, 11.543], [6.488, 2.927, 11.382], [6.309, 4.442, 9.433], [4.384, 0.151, 13.536], [4.403, 1.51, 15.621], [6.378, 2.981, 15.797], [6.438, 4.381, 13.572], [4.247, 5.906, 9.525], [4.299, 7.453, 11.325], [6.382, 8.969, 11.474], [6.444, 10.635, 9.448], [4.312, 6.161, 13.53], [4.297, 7.425, 15.871], [6.37, 9.117, 15.67], [6.326, 10.715, 13.522], [0.027, 0.158, 17.947], [0.03, 1.564, 19.948], [2.012, 3.026, 20.041], [2.116, 4.508, 17.802], [0.004, 0.124, 21.894], [0.021, 1.552, 24.142], [2.126, 3.144, 24.009], [2.108, 4.499, 22.006], [0.004, 6.057, 17.79], [0.024, 7.54, 19.941], [2.143, 9.086, 19.912], [2.118, 10.654, 17.817], [0.146, 5.928, 22.034], [0.026, 7.538, 24.132], [2.117, 9.123, 24.163], [2.117, 10.648, 22.012], [4.268, 0.036, 17.798], [4.274, 1.561, 19.941], [6.582, 2.91, 19.93], [6.455, 4.506, 17.82], [4.287, 12.117, 22.034], [4.254, 1.561, 24.137], [6.43, 3.026, 24.157], [6.446, 4.518, 22.015], [4.28, 6.014, 17.81], [4.257, 7.535, 19.938], [6.424, 9.051, 19.939], [6.455, 10.647, 17.816], [4.125, 5.897, 22.011], [4.257, 7.538, 24.136], [6.452, 9.084, 24.137], [6.457, 10.649, 22.013], [0.027, 0.158, 26.443], [0.03, 1.564, 28.444], [2.012, 3.026, 28.537], [2.116, 4.508, 26.297], [0.004, 0.124, 30.39], [0.021, 1.552, 32.638], [2.126, 3.144, 32.505], [2.108, 4.499, 30.502], [0.004, 6.057, 26.286], [0.024, 7.54, 28.437], [2.143, 9.086, 28.408], [2.118, 10.654, 26.313], [0.146, 5.928, 30.53], [0.026, 7.538, 32.628], [2.117, 9.123, 32.659], [2.117, 10.648, 30.508], [4.268, 0.036, 26.293], [4.274, 1.561, 28.437], [6.582, 2.91, 28.426], [6.455, 4.506, 26.316], [4.287, 12.117, 30.53], [4.254, 1.561, 32.633], [6.43, 3.026, 32.653], [6.446, 4.518, 30.511], [4.28, 6.014, 26.306], [4.257, 7.535, 28.434], [6.424, 9.051, 28.435], [6.455, 10.647, 26.312], [4.125, 5.897, 30.507], [4.257, 7.538, 32.632], [6.452, 9.084, 32.633], [6.457, 10.649, 30.509]]}, "superlattice_after_relaxing": {"cell_A": [[8.57, 0.0, 0.0], [0.0, 12.12, 0.0], [0.0, 0.0, 33.72]], "symbols": ["Cd", "S", "Zn", "S", "Cd", "Se", "Cd", "Te", "Cd", "S", "Cd", "Se", "Cd", "Se", "Cd", "Te", "Cd", "Se", "Zn", "Se", "Zn", "Se", "Zn", "Te", "Zn", "S", "Cd", "Se", "Cd", "Se", "Cd", "Se", "Cd", "S", "Zn", "S", "Cd", "Se", "Cd", "Te", "Cd", "S", "Cd", "Se", "Cd", "Se", "Cd", "Te", "Cd", "Se", "Zn", "Se", "Zn", "Se", "Zn", "Te", "Zn", "S", "Cd", "Se", "Cd", "Se", "Cd", "Se", "Ga", "P", "Ga", "Sb", "Ga", "Sb", "Ga", "P", "Ga", "Sb", "Ga", "Sb", "Ga", "Sb", "Ga", "Sb", "Ga", "Sb", "Ga", "Sb", "Ga", "Sb", "Ga", "Sb", "Ga", "Sb", "Ga", "Sb", "Ga", "Sb", "Ga", "Sb", "Ga", "P", "Ga", "Sb", "Ga", "Sb", "Ga", "P", "Ga", "Sb", "Ga", "Sb", "Ga", "Sb", "Ga", "Sb", "Ga", "Sb", "Ga", "Sb", "Ga", "Sb", "Ga", "Sb", "Ga", "Sb", "Ga", "Sb", "Ga", "Sb", "Ga", "Sb"], "positions_A": [[8.58, -0.045, 0.965], [0.011, 1.567, 2.981], [2.125, 2.795, 2.824], [2.259, 4.381, 1.003], [8.476, 0.078, 5.098], [8.47, 1.488, 7.362], [2.204, 2.857, 7.382], [2.123, 4.288, 4.984], [0.065, 5.846, 1.12], [8.531, 7.453, 3.128], [2.165, 8.728, 3.032], [2.13, 10.44, 1.0], [8.534, 6.008, 5.199], [8.549, 7.413, 7.403], [2.185, 8.872, 7.322], [2.24, 10.603, 5.125], [4.272, -0.093, 1.017], [4.31, 1.465, 3.159], [6.486, 2.748, 2.978], [6.319, 4.411, 1.129], [4.394, 0.017, 5.167], [4.405, 1.348, 7.257], [6.387, 2.81, 7.412], [6.441, 4.193, 5.182], [4.203, 5.866, 1.102], [4.293, 7.306, 2.99], [6.372, 8.833, 3.055], [6.434, 10.442, 0.951], [4.313, 5.973, 5.165], [4.299, 7.263, 7.479], [6.376, 8.956, 7.246], [6.327, 10.573, 5.105], [8.567, -0.085, 9.485], [0.023, 1.601, 11.416], [2.13, 2.84, 11.301], [2.271, 4.356, 9.481], [8.488, 0.044, 13.498], [8.453, 1.406, 15.859], [2.186, 2.792, 15.84], [2.138, 4.279, 13.47], [0.035, 5.716, 9.471], [8.551, 7.391, 11.429], [2.174, 8.719, 11.363], [2.132, 10.483, 9.401], [8.544, 5.998, 13.547], [8.528, 7.522, 15.708], [2.145, 9.042, 15.813], [2.243, 10.581, 13.473], [4.299, -0.146, 9.454], [4.307, 1.49, 11.533], [6.489, 2.774, 11.345], [6.316, 4.282, 9.4], [4.397, -0.026, 13.505], [4.427, 1.314, 15.653], [6.417, 2.818, 15.795], [6.445, 4.188, 13.549], [4.25, 5.738, 9.492], [4.304, 7.267, 11.303], [6.393, 8.786, 11.418], [6.449, 10.464, 9.401], [4.32, 5.983, 13.517], [4.318, 7.47, 15.746], [6.414, 9.202, 15.732], [6.341, 10.572, 13.439], [-0.005, 0.278, 18.1], [0.025, 1.767, 20.013], [2.003, 3.24, 20.146], [2.105, 4.626, 17.89], [-0.0, 0.285, 21.929], [0.013, 1.722, 24.167], [2.124, 3.307, 24.077], [2.105, 4.679, 22.095], [-0.041, 6.129, 17.75], [0.02, 7.675, 19.895], [2.132, 9.255, 19.952], [2.106, 10.843, 17.884], [0.147, 6.106, 22.034], [0.023, 7.712, 24.138], [2.116, 9.291, 24.222], [2.111, 10.799, 22.064], [4.297, 0.141, 17.861], [4.265, 1.774, 19.932], [6.579, 3.117, 19.976], [6.443, 4.534, 17.75], [4.279, 12.28, 22.003], [4.249, 1.717, 24.126], [6.418, 3.193, 24.195], [6.441, 4.705, 22.063], [4.303, 6.074, 17.825], [4.249, 7.685, 19.914], [6.423, 9.178, 20.036], [6.465, 10.8, 17.97], [4.116, 6.073, 22.021], [4.252, 7.706, 24.156], [6.445, 9.25, 24.203], [6.451, 10.806, 22.08], [0.017, 0.32, 26.449], [0.024, 1.715, 28.439], [2.01, 3.174, 28.586], [2.114, 4.675, 26.358], [-0.0, 0.311, 30.393], [0.03, 1.758, 32.594], [2.162, 3.308, 32.542], [2.112, 4.67, 30.541], [-0.001, 6.223, 26.29], [0.019, 7.71, 28.442], [2.135, 9.262, 28.462], [2.114, 10.824, 26.36], [0.153, 6.099, 30.53], [0.044, 7.589, 32.684], [2.146, 9.147, 32.632], [2.115, 10.813, 30.576], [4.266, 0.197, 26.286], [4.274, 1.711, 28.433], [6.579, 3.065, 28.479], [6.449, 4.669, 26.363], [4.287, 12.287, 30.536], [4.248, 1.708, 32.646], [6.404, 3.176, 32.688], [6.445, 4.696, 30.556], [4.279, 6.185, 26.332], [4.253, 7.713, 28.46], [6.422, 9.227, 28.5], [6.45, 10.809, 26.368], [4.12, 6.059, 30.514], [4.235, 7.517, 32.731], [6.42, 9.054, 32.611], [6.455, 10.798, 30.601]]}, "run_times": ["r²SCAN+rVV10 relaxation of a strained layer in VASP, 2 runs (32 atoms): 2,523 to 2,921 s each on 16 vCPUs (AMD EPYC).", "r²SCAN and HSE06 levels of a strained layer in VASP, 2 runs (32 atoms): 2,456 to 3,478 s each on 16 vCPUs (AMD EPYC).", "r²SCAN levels of a strained layer, without and with spin–orbit coupling, in VASP, 2 runs (32 atoms): 894 to 1,237 s each on 16 vCPUs (AMD EPYC).", "r²SCAN relaxation of the superlattice in VASP (128 atoms): 4,922 s on 60 vCPUs (AMD EPYC)."]}